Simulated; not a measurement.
{"material": "amorphous Hf₆₆Si₃₄ oxide", "nominal_atomic_percent": {"Hf": 22.0, "O": 66.67, "Si": 11.33}, "how_its_cells_were_made": "The learned potential PET-MAD-S 1.6 cooled 6 melts of about 100 atoms (starting temperature 4000 to 4400 K) at 88 to 97 K/ps, with its pressure corrected to DFT's, to 45% of their starting temperature, and then to 300 K in a few ps. VASP, in r²SCAN+rVV10 without spin, then relaxed each glass's atoms and volume at 0 K. Springs kept the hot anions from pairing. So fast a quench leaves more disorder than a real glass has, and the composition may really crystallise or unmix.", "cell": "Number 2 of 6. One cell's values scatter about the glass's.", "atoms_in_the_cell": {"Hf": 22, "O": 68, "Si": 12}, "structure": {"method": "A learned potential's quench, last relaxed in r²SCAN+rVV10 by our DFT code.", "cubic_cell_side_angstrom": 10.918, "positions_angstrom": {"Hf": [[1.79, 1.68, 5.35], [5.31, 2.69, 6.8], [10.2, 4.76, 10.33], [1.55, 0.79, 1.87], [10.7, 2.31, 7.67], [3.63, 4.36, 4.22], [7.98, 0.09, 2.55], [7.95, 8.76, 7.85], [3.14, 5.58, 0.26], [6.31, 6.27, 6.01], [2.07, 2.81, 9.93], [2.59, 9.76, 4.11], [2.88, 6.87, 6.65], [8.48, 5.47, 3.44], [4.69, 9.57, 6.47], [4.78, 1.5, 1.27], [5.37, 7.88, 3.46], [0.97, 4.25, 2.4], [8.16, 2.96, 5.51], [5.91, 8.93, 10.68], [6.9, 3.32, 9.59], [4.95, 0.99, 4.36]], "O": [[3.1, 0.17, 5.58], [9.27, 9.64, 1.9], [7.88, 4.92, 5.35], [6.46, 8.62, 6.57], [4.98, 5.73, 3.28], [8.05, 1.62, 9.58], [4.3, 10.01, 8.36], [4.93, 5.04, 0.78], [4.65, 7.33, 5.3], [0.53, 0.39, 0.24], [10.79, 5.27, 3.81], [9.07, 7.07, 2.47], [8.7, 0.58, 4.44], [7.09, 9.05, 2.95], [2.74, 1.06, 9.28], [0.06, 0.79, 5.97], [1.96, 5.36, 5.53], [2.79, 2.14, 0.86], [7.01, 6.86, 4.22], [8.29, 4.39, 10.33], [0.14, 2.3, 2.24], [1.27, 4.42, 0.39], [4.74, 9.74, 4.29], [8.94, 3.28, 3.63], [8.63, 1.69, 1.52], [0.77, 9.15, 9.62], [6.37, 2.42, 4.98], [6.58, 7.66, 9.15], [7.14, 10.65, 0.53], [4.9, 4.7, 5.93], [1.14, 0.22, 3.8], [1.69, 2.53, 7.19], [3.81, 2.54, 5.27], [6.97, 10.09, 9.07], [5.86, 2.67, 0.24], [0.1, 3.07, 9.53], [5.88, 5.01, 8.92], [10.56, 3.65, 5.89], [9.82, 4.32, 1.54], [10.48, 6.31, 6.08], [6.08, 0.81, 2.7], [9.3, 10.15, 9.93], [4.66, 8.58, 1.48], [1.65, 7.07, 8.19], [8.89, 1.58, 6.82], [10.91, 6.62, 10.28], [4.46, 7.09, 10.24], [4.67, 0.01, 10.71], [2.71, 5.12, 2.41], [5.5, 0.51, 6.28], [7.08, 3.29, 7.36], [8.02, 6.71, 7.17], [9.96, 7.7, 8.21], [2.3, 7.35, 0.7], [3.12, 4.37, 9.53], [7.36, 7.98, 0.68], [3.47, 0.78, 2.93], [7.14, 4.69, 2.26], [9.04, 9.85, 6.59], [3.11, 7.91, 3.25], [5.09, 1.78, 8.61], [4.63, 6.86, 7.65], [9.88, 4.97, 8.25], [0.06, 0.6, 8.57], [1.86, 3.21, 3.94], [2.64, 8.67, 5.94], [4.8, 3.27, 2.8], [2.21, 9.74, 1.88]], "Si": [[9.49, 2.82, 2.17], [5.56, 4.63, 2.18], [9.57, 6.28, 7.42], [4.21, 0.49, 9.18], [8.28, 8.36, 1.97], [9.43, 0.3, 5.89], [10.9, 10.56, 9.84], [3.01, 8.36, 1.67], [7.92, 0.11, 10.06], [0.46, 7.66, 9.15], [5.4, 6.52, 9.06], [0.31, 5.05, 5.37]]}}, "density": {"method": "The volume that VASP's r²SCAN+rVV10 gave after the learned potential's quench.", "known_error": "It was 4% from the measured density (root mean square) in 45 oxide glasses and dense films.", "g_per_cm3": 6.83}, "thermal_conductivity": {"method": "Calculated by the harmonic theory of Allen and Feldman, in r²SCAN+rVV10 without spin, by our plane-wave PAW DFT code. That relaxed the cell's atoms again at its volume, to 0.003 eV/Å, and found its force constants by perturbation theory, at 500 eV and Γ. They were interpolated to 4×4×4 wavevectors, with the long-ranged forces of the Born charges. A mode's diffusivity sums its couplings to the others by the heat flux, and we gave that sum's delta function a Gaussian's standard deviation of 1.2 meV, which is four spacings of the lower half of the modes. The modes have Bose–Einstein statistics, and the structure is frozen at every temperature. Anharmonicity, the long free paths of sound waves, any electrons' heat and a film's interfaces are left out.", "known_error": "It usually reads low, and it failed its check on films. For about 55 bulk oxide glasses at room temperature, it gave a median 0.8 of the measured value, and 0.65 to 1.1 for eight in ten. About a quarter of those were measured as diffusivities, which we multiplied by our own heat capacities. For 19 oxide and nitride films the median was 0.8 too, but that range was 0.5 to 1.6, and it predicted the changes between one laboratory's films no better than assuming none. In–Zn and In–Ga–Zn oxides read 0.45 to 0.75, and no oxide of Hf or Zr could be checked. Other temperatures are nearly unchecked, and the cold values can be much lower still, as Si₃N₄'s was at 100 K.", "at_300_k_w_per_m_k": 0.636, "along_x_y_and_z_at_300_k_w_per_m_k": [0.612, 0.64, 0.654], "by_temperature_w_per_m_k": {"100 K": 0.33, "150 K": 0.443, "200 K": 0.526, "250 K": 0.589, "300 K": 0.636, "400 K": 0.698, "500 K": 0.736, "600 K": 0.76}}, "dielectric_response": {"method": "Perturbation theory in r²SCAN+rVV10 by our DFT code, on a shifted 2×2×2 mesh, with the ions' part from the harmonic modes at Γ. One soft mode can dominate that part in a cell.", "known_error": "These weren't themselves checked against measurements. In 356 oxide cells both constants were a median 2% above those of a method in VASP, whose static constant erred by about 25% against measured oxides. That one was 1.6 to 1.8 times too high for five of nine films with much La or Zr, and only 0.4 to 0.6 of the four highest measured constants, those of Nb₂O₅, SrTa₂O₆, LaLuO₃ and a bismuth borate.", "electronic_dielectric_constant": 3.53, "static_dielectric_constant": 12.1, "mean_born_charges_e": {"Hf": 4.7, "O": -2.14, "Si": 3.52}}, "run_times": ["r²SCAN+rVV10 relaxation, perturbation theory with a field and Allen–Feldman sums in our DFT code (102 atoms): 666 s on 16 vCPUs (AMD EPYC)."]}